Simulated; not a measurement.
{"formula": "PuHBr2", "space_group": "R3m", "property": "effective masses", "method": {"name": "r²SCAN+rVV10 without spin–orbit coupling or phonons, as the bare bands' conductivity masses, averaged over each edge's carriers at 300 K", "program": "The DFT code and BoltzTraP2 26.3.1"}, "notes": ["A carrier's mass is the harmonic mean over directions.", "The distance to the next band is the least at one k-point, among the states within 0.1 eV of the edge.", "The masses are averaged over magnetic domains.", "A density-of-states mass is that of one band with both spins which would hold as many carriers.", "The moments are held in their order, which a real crystal may have lost at 300 K. Another order, even of nearly the same energy, can halve or double a heavy mass.", "Values are capped at 50 mₑ. A heavier mass is only rough, and the interpolation's noise can make it far too light.", "The magnetic cell is 4 times as large as the crystal's primitive cell. That folds the bands, so the next band can be the same one, brought from another wavevector.", "In reality an actinide's 5f bands are much changed by spin–orbit coupling and by correlation, which are left out, so the figures for any edge that is made of them are only a rough guide.", "The remaining notes are on the crystal's structure and ground state.", "A partly filled 5f shell has several states in r²SCAN, and a calculation can end in one that is up to 0.1 eV per atom above the lowest, with another gap and another ranking of the magnetic orders.", "r²SCAN puts the filled 5f levels of plutonium too high and the empty ones too low, so the real gap may be much wider than r²SCAN's, as it was by 1.5 to 2 eV in our tests of three dioxides. Spin–orbit coupling, which is left out, splits the 5f bands of plutonium, and may change the band gap markedly.", "r²SCAN+rVV10 can choose the wrong magnetic order, or give one to a crystal that really has none."], "caution": "Some of these results are doubtful; see the notes after them.", "structure": {"cell": {"a": 3.936, "c": 20.999}, "sites": [["Pu", "3a", 0, 0, 0], ["H", "3a", 0, 0, 0.3332], ["Br", "3a", 0, 0, 0.5744], ["Br", "3a", 0, 0, 0.7589]], "relaxed_in": "r²SCAN+rVV10", "starting_structure": "a calculated one from the Alexandria database"}, "values": {"electron_mass_mₑ": 39, "electron_masses_by_direction_mₑ": {"in the ab plane": 27, "along c": "over 50"}, "electron_density_of_states_mass_mₑ": 22, "effective_density_of_conduction_states_at_300_K_per_cm3": 2.6e+21, "distance_to_the_next_conduction_band_of_its_spin_eV": 0.0, "distance_to_the_conduction_bottom_of_the_other_spin_eV": 0.01, "hole_mass_mₑ": "over 50", "hole_masses_by_direction_mₑ": {"in the ab plane": 46, "along c": "over 50"}, "hole_density_of_states_mass_mₑ": 20, "effective_density_of_valence_states_at_300_K_per_cm3": 2.2e+21, "distance_to_the_next_valence_band_of_its_spin_eV": 0.0, "distance_to_the_valence_top_of_the_other_spin_eV": 0.02}, "ground_state": {"method": "r²SCAN+rVV10", "program": "dft", "energy_above_hull_meV_per_atom": 0, "magnetic_order": "ferrimagnetic"}, "notes_on_the_results": {"notes": ["Electrons: 26.6 mₑ in the ab plane and 590 along c, with a harmonic mean of 39.0. Their density-of-states mass, that of one band with both spins which would hold as many carriers as all their valleys do, is 22.2 mₑ. At the edge's own wavevector, the next band of its spin lies 0.02 eV higher. Among the states within 0.1 eV of the edge, that vertical distance falls to zero. The other spin's edge lies about 0.01 eV higher.", "Holes: 46.4 mₑ in the ab plane and 800 along c, with a harmonic mean of 68. Their density-of-states mass, that of one band with both spins which would hold as many carriers as all their valleys do, is 19.7 mₑ. At the edge's own wavevector, the next band of its spin lies 0.05 eV lower. Among the states within 0.1 eV of the edge, that vertical distance falls to zero. The other spin's edge lies about 0.02 eV lower.", "The gap of these bands, 0.65 eV, is well under HSE06's, 3.18, so their edges may be other states than the real ones, or have other shapes.", "The remaining notes are on the crystal's structure and ground state.", "The crystal's relaxation began in space group Cm with 4 atoms in the primitive cell, and ended within 0.03 Å of the higher symmetry of space group R3m.", "The ground state's moments on plutonium are the spins alone, without the orbital moments that spin–orbit coupling brings. The real moments on plutonium, and their order, may be quite different, or they may vanish.", "Its opposed Pu moments are equal, as in an antiferromagnet, and it counts as ferrimagnetic only because the cell that was calculated lacks the symmetry that relates their sites in the structure that is given.", "In its magnetic order, a distortion shifts atoms by up to 0.05 Å, which is averaged out in the structure that is given."], "on_the_method": {"known_error": "We have no test on magnets or on bands as narrow as its electrons' and holes', whose masses depend strongly on the functional, and whose real carriers often hop as small polarons."}}, "run_times": {"this_property": ["r²SCAN+rVV10 single point with band energies, 5 runs (16 atoms, 128 k-points, spin-polarised): from 15 min (bands at 2 k-points) to 26 min (bands at 306 k-points) on 16 vCPUs (Intel Xeon), summing to 96 min.", "BoltzTraP2, band interpolation and Boltzmann transport (16 atoms, 16 bands, 340 irreducible k-points): 5 s on 4 vCPUs (AMD EPYC).", "Together these used 26 vCPU-hours."]}}